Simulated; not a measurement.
{"material": "amorphous SiO₂/largely crystalline HfO₂ with an oxide layer of 75% La and 25% Al", "family": "dipole layers between amorphous silica and largely crystalline hafnia", "design": {"dopant": "La", "codopant": "Al", "share": 25}, "added_cations_1e14_per_cm2": {"Al": 1.81, "La": 5.44}, "method": "Learned potentials made this structure. NEP89 quenched the two films, and PET-MAD relaxed them, and then, with every mass set to 25 u, melted the middle of the stack at 5000 K, held it at 3200 K for 4.5 ps, cooled it to 1400 K in 9 ps and then to 100 K, and relaxed it. r²SCAN at 500 eV (PAW, Γ point, dipole correction) then relaxed it for up to 12 steps, towards 0.12 eV/Å. Atoms tagged 0 stayed where the potentials put them, and those tagged 2 moved as one body. The undoped stacks' and crystalline oxides' values were calculated beforehand in the DFT code, with the same PAW files. A threshold shift is the vacuum step of a blank, which is the same stack with a layer of HfO₂, less this stack's.", "check_against_measurements": "This method missed its check: for six elements, differences between mean shifts were 0.32 V off, where 0.25 was allowed and predicting no change gives 0.44. That supports a large change's direction, and not its size. The other quantities are unchecked. Measured with Al alone, in other stacks: +40 mV for each 10¹⁴/cm² (Suarez-Segovia et al., IEEE Electron Device Letters), and +0.12 V for 0.56 nm of its oxide (Zheng et al., IEEE Transactions on Electron Devices, 2022).", "limits": "There is no silicon channel, gate metal or fixed charge, and the layer was put at the interface by hand. The potentials have no explicit long-range electrostatics. PET-MAD's energies favour large dipoles more than r²SCAN's do, so it probably exaggerates differences between layers. The slab's free faces can set its gap. The melt's height is fixed by an assumed volume for each oxide, which the added thickness mostly repeats.", "note": "This is one small glass. Its step scatters from glass to glass by 0.6 to 1.2 V, depending on the layer, so only the mean of many is a prediction. A state's shares are as the DFT code divides it among the atoms, and another division would give other shares.", "zero_of_the_shifts": "The blank only adds HfO₂ to HfO₂, which should shift nothing, yet its vacuum step lies 0.26 ± 0.05 V from that of the stack with no layer, for an unknown cause. So the zero of these shifts is unsure by about that much, and those from the blank were mostly more negative than the measured ones.", "threshold_shift_of_all_cells_V": {"mean": -0.486, "standard_error": 0.073, "cells": 128, "mean_from_the_stack_with_no_layer": -0.221}, "r2SCAN": {"vacuum_step_hafnia_less_silica_eV": -1.323, "slab_gap_eV": 4.187, "highest_filled_state_shares": {"Si": 0.0, "O": 0.96, "Hf": 0.04, "La": 0.0, "Al": 0.0}, "lowest_empty_state_shares": {"Si": 0.01, "O": 0.33, "Hf": 0.18, "La": 0.47, "Al": 0.0}, "threshold_shift_V": -1.079, "largest_force_left_eV_per_angstrom": 0.097, "dopants": {"Al": {"effective_coordination_number": 3.98, "oxygen_bond_angstrom": 1.771, "share_of_its_oxygens_on_Si": 0.38, "share_of_its_oxygens_on_Hf": 0.5}, "La": {"effective_coordination_number": 4.41, "oxygen_bond_angstrom": 2.367, "share_of_its_oxygens_on_Si": 0.4, "share_of_its_oxygens_on_Hf": 0.55}}, "Si_O_Si_bridges": 41, "oxygens_on_one_Si": 14, "O_O_bonds": 0}, "structure_from_the_learned_potentials": {"cell_angstrom": [10.5, 10.5, 29.0], "elements": "Si O O O O O Si Si Si O O Si O O O O Si O Si O O Si Si O O O Si O O Si O O Si Si O Si O Si O O Si Si Si O O O O O Si O O O O O O O O O Si O O O Si O Si O Si O O O Si O Hf Hf Hf O O O O O O O O O O O O Hf Hf Hf O O Hf Hf Hf O Hf Hf O Hf Hf O O O O O Hf O O O Hf Hf O Hf O O O Hf O Hf O O O O O O O O Hf O O O O O O Hf Hf Hf O Hf O O O O O O O La O O La La O O La O La Al La O O O O Al", "tags": "11100010111010010101100000010100011110001100100101010010101101101001010122221122211221111112112221212121112211112111221221111222221221212221112211111111111111111111", "positions_angstrom": [[9.223, 5.171, 11.3], [8.89, 5.092, 9.745], [4.173, 0.325, 9.422], [1.648, 9.165, 5.512], [3.771, 7.743, 5.134], [7.476, 1.032, 5.775], [3.165, 2.649, 14.398], [8.667, 5.42, 8.188], [8.139, 8.017, 12.412], [0.827, 6.647, 14.317], [3.435, 1.357, 13.39], [5.131, 8.196, 5.921], [1.444, 10.154, 13.54], [7.151, 5.95, 8.068], [3.136, 3.356, 7.077], [8.555, 6.516, 11.948], [9.757, 3.975, 6.166], [8.784, 3.909, 12.257], [4.71, 3.02, 7.049], [3.847, 2.3, 15.823], [1.737, 4.26, 9.313], [0.182, 9.459, 6.128], [2.316, 7.725, 5.83], [6.136, 0.165, 7.797], [9.752, 8.157, 5.791], [8.655, 4.036, 7.354], [6.038, 0.501, 6.238], [2.905, 9.954, 11.477], [9.465, 2.635, 5.361], [1.493, 4.173, 10.932], [4.958, 1.707, 6.111], [1.26, 6.576, 5.411], [10.224, 6.617, 5.976], [4.059, 9.528, 10.406], [3.91, 4.028, 13.882], [6.894, 10.353, 11.291], [6.798, 8.081, 13.308], [5.891, 5.716, 7.079], [1.317, 1.88, 8.379], [0.708, 3.971, 6.883], [5.514, 1.142, 8.97], [4.162, 4.985, 12.478], [0.189, 0.71, 8.538], [9.818, 6.382, 7.547], [7.986, 9.106, 11.184], [0.458, 9.828, 7.704], [9.933, 0.17, 5.412], [6.638, 1.025, 10.149], [9.016, 1.282, 6.128], [7.666, 4.328, 15.035], [6.062, 6.858, 5.905], [10.365, 0.413, 10.072], [9.345, 1.273, 7.749], [4.539, 5.926, 7.971], [3.726, 8.058, 9.741], [2.402, 7.455, 7.441], [9.42, 8.529, 13.342], [9.585, 5.311, 5.238], [10.116, 7.674, 14.61], [2.89, 4.66, 11.555], [4.741, 8.423, 7.492], [5.456, 9.531, 11.281], [3.041, 10.274, 13.061], [5.104, 2.772, 8.594], [0.819, 10.258, 15.064], [5.697, 9.625, 5.415], [1.774, 3.389, 7.948], [0.351, 5.271, 11.43], [5.662, 4.224, 6.48], [5.563, 4.464, 11.958], [3.788, 7.325, 8.247], [10.186, 0.903, 15.042], [4.472, 4.61, 23.426], [7.972, 9.863, 23.444], [6.221, 1.946, 22.329], [7.972, 0.831, 22.052], [2.49, 1.504, 20.253], [7.648, 8.295, 17.568], [6.223, 8.568, 23.813], [4.473, 3.357, 21.841], [7.975, 8.612, 21.859], [8.046, 3.024, 18.725], [4.402, 1.3, 18.182], [6.219, 5.757, 23.859], [6.218, 0.511, 23.865], [4.094, 6.531, 12.945], [6.574, 9.936, 19.688], [4.164, 3.2, 17.682], [3.874, 10.174, 16.797], [7.679, 2.874, 16.63], [4.042, 9.339, 18.65], [4.472, 0.83, 22.044], [0.842, 2.225, 16.465], [1.454, 3.27, 19.502], [4.471, 9.864, 23.441], [0.971, 0.831, 22.045], [0.971, 4.612, 23.432], [0.614, 0.21, 19.912], [4.474, 8.61, 21.858], [8.057, 4.535, 19.907], [7.97, 4.61, 23.43], [2.924, 6.986, 20.227], [2.721, 0.514, 23.862], [0.742, 1.595, 18.364], [9.72, 3.321, 16.34], [0.13, 8.891, 15.565], [2.723, 7.2, 22.338], [9.718, 3.318, 23.805], [3.367, 4.057, 19.454], [1.018, 6.591, 17.817], [4.571, 5.78, 19.787], [2.477, 7.81, 18.453], [9.724, 8.57, 23.815], [7.962, 1.079, 19.489], [7.123, 1.707, 15.147], [8.471, 5.728, 18.3], [7.972, 6.086, 22.046], [9.721, 1.949, 22.333], [5.91, 3.865, 17.052], [9.723, 7.201, 22.34], [2.723, 5.759, 23.859], [1.358, 9.341, 18.821], [9.229, 9.933, 19.656], [10.436, 4.556, 19.569], [6.136, 1.758, 20.259], [2.723, 3.318, 23.797], [0.967, 3.358, 21.847], [9.723, 0.513, 23.866], [2.722, 1.947, 22.328], [7.971, 3.358, 21.844], [6.22, 7.172, 20.182], [9.721, 5.758, 23.859], [0.973, 6.083, 22.045], [6.152, 4.596, 19.799], [0.972, 8.609, 21.857], [7.842, 8.305, 19.53], [0.972, 9.865, 23.44], [6.222, 7.201, 22.338], [6.22, 3.316, 23.798], [4.771, 0.245, 19.918], [2.929, 8.377, 16.492], [7.969, 0.928, 17.493], [4.473, 6.083, 22.041], [2.722, 8.571, 23.811], [7.514, 0.752, 12.491], [9.769, 1.834, 20.32], [3.973, 9.202, 13.776], [2.999, 6.34, 15.556], [9.527, 7.17, 20.136], [8.933, 6.789, 15.237], [7.707, 9.996, 15.742], [10.152, 1.093, 12.084], [1.959, 0.383, 16.031], [5.137, 6.991, 15.245], [9.851, 4.674, 14.416], [2.069, 3.552, 17.419], [6.868, 6.284, 16.566], [10.167, 6.137, 18.812], [6.708, 2.981, 13.25], [1.592, 3.022, 14.639], [0.995, 2.754, 11.503], [5.523, 9.886, 15.967], [4.145, 6.198, 17.876], [5.095, 7.811, 13.69]]}, "structure_after_r2SCAN": {"cell_angstrom": [10.5, 10.5, 29.0], "elements": "Si O O O O O Si Si Si O O Si O O O O Si O Si O O Si Si O O O Si O O Si O O Si Si O Si O Si O O Si Si Si O O O O O Si O O O O O O O O O Si O O O Si O Si O Si O O O Si O Hf Hf Hf O O O O O O O O O O O O Hf Hf Hf O O Hf Hf Hf O Hf Hf O Hf Hf O O O O O Hf O O O Hf Hf O Hf O O O Hf O Hf O O O O O O O O Hf O O O O O O Hf Hf Hf O Hf O O O O O O O La O O La La O O La O La Al La O O O O Al", "tags": "11100010111010010101100000010100011110001100100101010010101101101001010122221122211221111112112221212121112211112111221221111222221221212221112211111111111111111111", "positions_angstrom": [[9.316, 5.215, 11.271], [8.924, 5.109, 9.736], [4.169, 0.33, 9.402], [1.648, 9.165, 5.512], [3.771, 7.743, 5.134], [7.476, 1.032, 5.775], [3.322, 2.61, 14.38], [8.667, 5.42, 8.188], [8.207, 8.068, 12.365], [0.865, 6.827, 14.324], [3.528, 1.283, 13.414], [5.131, 8.196, 5.921], [1.516, 10.126, 13.57], [7.151, 5.95, 8.068], [3.136, 3.356, 7.077], [8.709, 6.581, 11.932], [9.757, 3.975, 6.166], [8.865, 3.975, 12.236], [4.71, 3.02, 7.049], [3.914, 2.23, 15.858], [1.789, 4.257, 9.314], [0.182, 9.459, 6.128], [2.316, 7.725, 5.83], [6.136, 0.165, 7.797], [9.752, 8.157, 5.791], [8.655, 4.036, 7.354], [6.038, 0.501, 6.238], [2.923, 9.963, 11.463], [9.465, 2.635, 5.361], [1.553, 4.141, 10.935], [4.958, 1.707, 6.111], [1.26, 6.576, 5.411], [10.224, 6.617, 5.976], [4.069, 9.536, 10.389], [4.198, 3.872, 13.807], [6.917, 10.355, 11.26], [6.852, 8.059, 13.227], [5.891, 5.716, 7.079], [1.317, 1.88, 8.379], [0.708, 3.971, 6.883], [5.514, 1.148, 8.967], [4.261, 4.925, 12.446], [0.189, 0.71, 8.538], [9.818, 6.382, 7.547], [8.015, 9.116, 11.113], [0.458, 9.828, 7.704], [9.933, 0.17, 5.412], [6.641, 1.041, 10.14], [9.016, 1.282, 6.128], [7.749, 4.472, 14.972], [6.062, 6.858, 5.905], [10.36, 0.383, 10.058], [9.345, 1.273, 7.749], [4.539, 5.926, 7.971], [3.725, 8.062, 9.734], [2.402, 7.455, 7.441], [9.444, 8.656, 13.314], [9.585, 5.311, 5.238], [10.134, 7.829, 14.609], [2.945, 4.567, 11.606], [4.741, 8.423, 7.492], [5.482, 9.531, 11.238], [3.094, 10.224, 13.055], [5.104, 2.772, 8.594], [0.852, 10.386, 15.054], [5.697, 9.625, 5.415], [1.774, 3.389, 7.948], [0.441, 5.28, 11.399], [5.662, 4.224, 6.48], [5.643, 4.499, 11.806], [3.788, 7.325, 8.247], [10.257, 1.059, 14.9], [4.693, 4.942, 23.368], [8.193, 10.195, 23.386], [6.443, 2.278, 22.271], [8.193, 1.163, 21.993], [2.619, 1.876, 20.197], [7.724, 8.554, 17.48], [6.445, 8.901, 23.755], [4.694, 3.69, 21.783], [8.197, 8.944, 21.8], [8.243, 3.295, 18.583], [4.631, 1.495, 18.211], [6.441, 6.09, 23.8], [6.44, 0.844, 23.807], [4.164, 6.449, 12.96], [6.847, 10.172, 19.632], [4.299, 3.343, 17.67], [3.982, 10.478, 16.771], [7.784, 3.048, 16.517], [4.287, 9.566, 18.616], [4.693, 1.162, 21.986], [0.991, 2.414, 16.389], [1.602, 3.547, 19.422], [4.693, 10.197, 23.382], [1.193, 1.164, 21.986], [1.193, 4.944, 23.373], [0.808, 0.492, 19.874], [4.695, 8.942, 21.799], [8.276, 4.742, 19.835], [8.192, 4.942, 23.371], [3.125, 7.252, 20.213], [2.943, 0.847, 23.804], [0.898, 1.868, 18.302], [9.844, 3.472, 16.229], [0.09, 9.059, 15.58], [2.945, 7.532, 22.28], [9.94, 3.65, 23.746], [3.538, 4.326, 19.359], [1.255, 6.855, 17.809], [4.766, 6.02, 19.768], [2.725, 8.104, 18.456], [9.946, 8.903, 23.756], [8.182, 1.336, 19.389], [7.178, 1.864, 15.076], [8.639, 6.176, 18.413], [8.194, 6.418, 21.988], [9.942, 2.281, 22.275], [5.989, 4.025, 16.978], [9.945, 7.534, 22.281], [2.945, 6.091, 23.801], [1.654, 9.679, 18.801], [9.455, 10.215, 19.542], [10.577, 4.847, 19.527], [6.377, 2.007, 20.204], [2.944, 3.651, 23.738], [1.188, 3.69, 21.789], [9.944, 0.846, 23.807], [2.943, 2.28, 22.269], [8.193, 3.691, 21.786], [6.435, 7.458, 20.146], [9.943, 6.091, 23.801], [1.195, 6.415, 21.987], [6.371, 4.88, 19.661], [1.194, 8.941, 21.799], [8.077, 8.505, 19.422], [1.193, 10.197, 23.382], [6.444, 7.533, 22.279], [6.442, 3.649, 23.74], [5.062, 0.406, 19.905], [3.059, 8.64, 16.471], [8.1, 1.135, 17.405], [4.694, 6.416, 21.982], [2.943, 8.903, 23.753], [7.528, 0.728, 12.478], [9.966, 2.158, 20.254], [4.02, 9.108, 13.694], [3.016, 6.594, 15.614], [9.853, 7.56, 20.117], [8.958, 6.932, 15.22], [7.751, 10.164, 15.656], [10.198, 1.056, 12.083], [1.957, 0.518, 16.041], [5.219, 7.055, 15.23], [9.91, 4.836, 14.336], [2.234, 3.783, 17.304], [6.911, 6.464, 16.607], [10.396, 6.462, 18.829], [6.792, 3.056, 13.136], [1.79, 3.122, 14.573], [1.023, 2.73, 11.474], [5.546, 10.099, 15.842], [4.364, 6.542, 17.895], [5.168, 7.762, 13.627]]}, "run_times": ["melt and quench of 2 cells with the learned potential PET-MAD, 64 runs (164 atoms): 2,437 to 4,564 s each on 4 vCPUs (AMD EPYC, Intel Xeon).", "r²SCAN relaxation, 128 runs (164 atoms): 139 to 1,220 s each on 16 vCPUs (AMD EPYC, Intel Xeon).", "HSE06 single point, 4 runs (164 atoms): 522 to 1,167 s each on 16 vCPUs (AMD EPYC, Intel Xeon)."]}